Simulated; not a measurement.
{"material": "Mg(0001) on NbB(010) (CrB structure)", "family": "metal films on borides", "design": {"metal": "Mg(0001)", "substrate": "NbB(010)"}, "interface": "Mg(0001) on NbB(010) (CrB structure)", "metal_structure": "hcp", "model": "A clean film on a clean face, at 0 K. It is strained to a common cell with at least six of its atoms to a layer, and never to a smaller one or a multiple of that, even where the two lattices match, so it usually meets the face at many different sites. The work of adhesion is the work to part them, or twice the metal's surface energy if that is less. The contact angle follows from it by the Young–Dupré equation.", "method": "r²SCAN+rVV10 with PAW at 450 eV, in the DFT code. The learned potential PET-MAD searched for the face's reconstruction and the film's placing, and DFT relaxed the lowest that it found, with the ceramic's lower half held and the film's outer layers rigid. There is no dipole correction. Each material's crystal and surface energy, and an insulator's band edges, were calculated once beforehand, and aren't among this design's timed runs.", "check_against_measurements": {"summary": "The work of adhesion was compared with published wetting, mostly read at second hand (Samsonov 1973, Passerone 2006 and 2007, and others). Nearly all is of liquid drops, whose works were divided by 0.78, the median ratio of the liquids' measured tensions to the calculated surface energies. On 18 pairs, changes were 1.21 J/m² off, against 1.36 for predicting none. All 18 were calculated to wet fully, though 13 were measured at over 90°, perhaps on oxidised faces. Each value is then twice the metal's surface energy, whatever the substrate. With one disputed pair, Cu on TiB₂, the method is no better than predicting no change. The height is unchecked. Those pairs are all on TiB₂, ZrB₂ and HfB₂, so the other borides are unchecked, as are films of Sb, Bi and compounds.", "properties": {"work of adhesion": {"bar": "missed, with an error in a change of 1.21 J/m² where at most 0.45 was allowed, and 55% of signs right where 80% were needed", "least_change_taken_as_resolved": "1.3 J/m²"}}}, "caution": "Some of these results are doubtful; see the notes after them.", "work_of_adhesion_J_per_m2": 1.33, "work_to_part_J_per_m2": 2.67, "work_to_part_before_sides_relax_J_per_m2": 3.35, "work_to_part_by_PET_MAD_J_per_m2": 2.46, "given_back_as_sides_relax_J_per_m2": {"film": 0.65, "ceramic": 0.03}, "contact_angle_degrees": 0, "metal_surface_energy_J_per_m2": 0.66, "ceramic_surface_energy_mean_of_both_faces_J_per_m2": 3.72, "first_layer_above_highest_ceramic_atom_angstrom": 2.09, "first_layer_to_nearest_ceramic_atom": {"Mg–Nb": {"least_angstrom": 2.83, "mean_angstrom": 2.92, "film_atoms": 12, "film_atoms_near_the_least": 12, "near_means_within_angstrom": 0.35}, "Mg–B": {"least_angstrom": 2.74, "mean_angstrom": 3.07, "film_atoms": 12, "film_atoms_near_the_least": 10, "near_means_within_angstrom": 0.35}}, "in_the_top_angstrom_of_a_cell_of_the_bare_face": "1 Nb and 1 B", "area_angstrom2": 104.2, "film_principal_strains": [0.0366, -0.0461], "angle_as_laid_between_film_shortest_in_plane_bond_and_face_shortest_repeat_degrees": 14.6, "k_mesh": [3, 2, 1], "crystals": ["NbB is indexed in Cmcm, with a = 3.293 Å, b = 8.729 Å, c = 3.163 Å, as DFT relaxed it. It started from the Crystallography Open Database's entry 1511254, which PET-MAD relaxed first."], "structure_relaxed_by_PET_MAD": {"cell_angstrom": [[-6.586, 6.326, 0.0], [-9.879, -6.326, 0.0], [0.0, 0.0, 28.078]], "elements": ["Nb", "Nb", "Nb", "Nb", "Nb", "Nb", "Nb", "Nb", "Nb", "Nb", "B", "B", "B", "B", "B", "B", "B", "B", "B", "B", "B", "B", "B", "B", "B", "B", "B", "B", "B", "B", "Nb", "Nb", "Nb", "Nb", "Nb", "Nb", "Nb", "Nb", "Nb", "Nb", "Nb", "Nb", "Nb", "Nb", "Nb", "Nb", "Nb", "Nb", "Nb", "Nb", "B", "B", "B", "B", "B", "B", "B", "B", "B", "B", "B", "B", "B", "B", "B", "B", "B", "B", "B", "B", "Nb", "Nb", "Nb", "Nb", "Nb", "Nb", "Nb", "Nb", "Nb", "Nb", "Mg", "Mg", "Mg", "Mg", "Mg", "Mg", "Mg", "Mg", "Mg", "Mg", "Mg", "Mg", "Mg", "Mg", "Mg", "Mg", "Mg", "Mg", "Mg", "Mg", "Mg", "Mg", "Mg", "Mg", "Mg", "Mg", "Mg", "Mg", "Mg", "Mg", "Mg", "Mg", "Mg", "Mg", "Mg", "Mg", "Mg", "Mg", "Mg", "Mg", "Mg", "Mg", "Mg", "Mg", "Mg", "Mg", "Mg", "Mg"], "positions_angstrom": [[-6.586, -0.792, 5.5], [-9.879, -0.792, 5.5], [-9.879, -3.955, 5.5], [-3.293, 2.371, 5.5], [-6.586, 2.371, 5.5], [-9.879, 2.371, 5.5], [-6.586, -3.955, 5.5], [-13.172, -0.792, 5.5], [-6.586, 5.534, 5.5], [-3.293, -0.792, 5.5], [-8.233, -2.373, 6.255], [-11.526, -2.373, 6.255], [-1.647, 0.79, 6.255], [-4.94, 0.79, 6.255], [-8.233, 0.79, 6.255], [-11.526, 0.79, 6.255], [-14.819, 0.79, 6.255], [-4.94, 3.953, 6.255], [-8.233, 3.953, 6.255], [-4.94, -2.373, 6.255], [-8.232, -0.791, 7.205], [-11.526, -0.791, 7.205], [-11.526, -3.954, 7.205], [-4.939, 2.372, 7.205], [-8.232, 2.372, 7.205], [-11.526, 2.372, 7.205], [-8.232, -3.954, 7.205], [-14.818, -0.791, 7.205], [-1.646, -0.791, 7.205], [-4.939, -0.791, 7.205], [-6.586, -2.372, 7.985], [-9.879, -2.372, 7.985], [-9.879, -5.535, 7.985], [-3.293, 0.791, 7.985], [-6.586, 0.791, 7.985], [-9.879, 0.791, 7.985], [-13.172, 0.791, 7.985], [-13.172, -2.372, 7.985], [-6.586, 3.954, 7.985], [-9.879, 3.954, 7.985], [-8.234, -0.777, 9.835], [-11.52, -0.784, 9.821], [-11.52, -3.953, 9.812], [-4.944, 2.371, 9.825], [-8.233, 2.371, 9.847], [-11.52, 2.376, 9.831], [-8.234, -3.948, 9.815], [-14.824, -0.796, 9.82], [-1.642, -0.802, 9.832], [-4.938, -0.789, 9.83], [-6.596, -2.366, 10.597], [-9.876, -2.367, 10.598], [-9.878, -5.538, 10.592], [-3.28, 0.787, 10.588], [-6.592, 0.794, 10.628], [-9.875, 0.795, 10.632], [-13.176, 0.792, 10.582], [-13.169, -2.374, 10.58], [-6.588, 3.948, 10.628], [-9.87, 3.952, 10.625], [-6.593, -0.778, 11.584], [-9.88, -0.782, 11.583], [-9.874, -3.951, 11.564], [-3.279, 2.369, 11.552], [-6.581, 2.367, 11.591], [-9.884, 2.371, 11.598], [-6.598, -3.948, 11.566], [-13.174, -0.794, 11.556], [-6.586, 5.521, 11.588], [-3.275, -0.799, 11.584], [-8.237, -2.355, 12.376], [-11.53, -2.376, 12.348], [-1.633, 0.797, 12.357], [-4.903, 0.79, 12.352], [-8.234, 0.8, 12.456], [-11.555, 0.784, 12.363], [-14.819, 0.786, 12.344], [-4.912, 3.943, 12.363], [-8.227, 3.934, 12.442], [-4.958, -2.356, 12.35], [-16.788, 5.304, 14.449], [-14.966, 7.107, 15.43], [-12.638, 8.562, 14.497], [-19.53, 2.499, 14.456], [-16.395, 2.325, 14.372], [-12.998, 5.358, 14.433], [-9.949, 5.76, 14.407], [-16.313, -0.688, 14.38], [-13.321, 2.318, 14.382], [-10.4, 2.42, 14.424], [-14.802, 10.11, 15.434], [-19.822, 5.587, 14.4], [-19.351, 4.605, 17.343], [-16.337, 5.613, 17.581], [-13.13, 6.704, 17.528], [-10.311, 7.794, 17.333], [-17.171, 2.565, 17.387], [-14.128, 3.631, 17.138], [-11.026, 4.513, 17.138], [-8.035, 5.856, 17.414], [-14.908, 0.512, 17.097], [-18.498, 7.688, 17.134], [-15.546, 8.726, 17.727], [-12.454, 9.989, 17.326], [-18.157, 5.982, 20.016], [-15.139, 7.036, 20.016], [-12.12, 8.09, 20.016], [-18.981, 2.819, 20.016], [-15.962, 3.873, 20.016], [-12.943, 4.927, 20.016], [-9.925, 5.982, 20.016], [-16.785, 0.71, 20.016], [-13.767, 1.764, 20.016], [-10.748, 2.819, 20.016], [-14.315, 10.199, 20.016], [-21.176, 4.927, 20.016], [-19.438, 4.576, 22.578], [-16.419, 5.63, 22.578], [-13.401, 6.685, 22.578], [-10.382, 7.739, 22.578], [-17.243, 2.467, 22.578], [-14.224, 3.522, 22.578], [-11.205, 4.576, 22.578], [-8.187, 5.63, 22.578], [-15.047, 0.359, 22.578], [-18.615, 7.739, 22.578], [-15.596, 8.793, 22.578], [-12.577, 9.848, 22.578]]}, "structure_relaxed_by_DFT": {"cell_angstrom": [[-6.586, 6.326, 0.0], [-9.879, -6.326, 0.0], [0.0, 0.0, 28.078]], "elements": ["Nb", "Nb", "Nb", "Nb", "Nb", "Nb", "Nb", "Nb", "Nb", "Nb", "B", "B", "B", "B", "B", "B", "B", "B", "B", "B", "B", "B", "B", "B", "B", "B", "B", "B", "B", "B", "Nb", "Nb", "Nb", "Nb", "Nb", "Nb", "Nb", "Nb", "Nb", "Nb", "Nb", "Nb", "Nb", "Nb", "Nb", "Nb", "Nb", "Nb", "Nb", "Nb", "B", "B", "B", "B", "B", "B", "B", "B", "B", "B", "B", "B", "B", "B", "B", "B", "B", "B", "B", "B", "Nb", "Nb", "Nb", "Nb", "Nb", "Nb", "Nb", "Nb", "Nb", "Nb", "Mg", "Mg", "Mg", "Mg", "Mg", "Mg", "Mg", "Mg", "Mg", "Mg", "Mg", "Mg", "Mg", "Mg", "Mg", "Mg", "Mg", "Mg", "Mg", "Mg", "Mg", "Mg", "Mg", "Mg", "Mg", "Mg", "Mg", "Mg", "Mg", "Mg", "Mg", "Mg", "Mg", "Mg", "Mg", "Mg", "Mg", "Mg", "Mg", "Mg", "Mg", "Mg", "Mg", "Mg", "Mg", "Mg", "Mg", "Mg"], "positions_angstrom": [[-6.586, -0.792, 5.5], [-9.879, -0.792, 5.5], [-9.879, -3.955, 5.5], [-3.293, 2.371, 5.5], [-6.586, 2.371, 5.5], [-9.879, 2.371, 5.5], [-6.586, -3.955, 5.5], [-13.172, -0.792, 5.5], [-6.586, 5.534, 5.5], [-3.293, -0.792, 5.5], [-8.233, -2.373, 6.255], [-11.526, -2.373, 6.255], [-1.647, 0.79, 6.255], [-4.94, 0.79, 6.255], [-8.233, 0.79, 6.255], [-11.526, 0.79, 6.255], [-14.819, 0.79, 6.255], [-4.94, 3.953, 6.255], [-8.233, 3.953, 6.255], [-4.94, -2.373, 6.255], [-8.232, -0.791, 7.205], [-11.526, -0.791, 7.205], [-11.526, -3.954, 7.205], [-4.939, 2.372, 7.205], [-8.232, 2.372, 7.205], [-11.526, 2.372, 7.205], [-8.232, -3.954, 7.205], [-14.818, -0.791, 7.205], [-1.646, -0.791, 7.205], [-4.939, -0.791, 7.205], [-6.586, -2.372, 7.985], [-9.879, -2.372, 7.985], [-9.879, -5.535, 7.985], [-3.293, 0.791, 7.985], [-6.586, 0.791, 7.985], [-9.879, 0.791, 7.985], [-13.172, 0.791, 7.985], [-13.172, -2.372, 7.985], [-6.586, 3.954, 7.985], [-9.879, 3.954, 7.985], [-8.237, -0.781, 9.877], [-11.525, -0.786, 9.866], [-11.525, -3.956, 9.858], [-4.947, 2.368, 9.866], [-8.236, 2.369, 9.883], [-11.524, 2.374, 9.872], [-8.236, -3.95, 9.863], [-14.825, -0.798, 9.863], [-1.647, -0.802, 9.87], [-4.942, -0.79, 9.868], [-6.598, -2.368, 10.629], [-9.88, -2.369, 10.633], [-9.884, -5.539, 10.622], [-3.284, 0.787, 10.617], [-6.596, 0.792, 10.656], [-9.879, 0.794, 10.661], [-13.18, 0.792, 10.618], [-13.175, -2.375, 10.616], [-6.594, 3.946, 10.653], [-9.873, 3.951, 10.648], [-6.596, -0.778, 11.588], [-9.88, -0.78, 11.598], [-9.882, -3.953, 11.578], [-3.289, 2.366, 11.569], [-6.59, 2.368, 11.596], [-9.882, 2.374, 11.598], [-6.599, -3.948, 11.581], [-13.177, -0.794, 11.573], [-6.594, 5.52, 11.585], [-3.283, -0.8, 11.581], [-8.24, -2.352, 12.378], [-11.535, -2.379, 12.356], [-1.642, 0.787, 12.361], [-4.911, 0.788, 12.353], [-8.238, 0.81, 12.461], [-11.553, 0.788, 12.366], [-14.829, 0.779, 12.35], [-4.926, 3.944, 12.366], [-8.236, 3.93, 12.445], [-4.957, -2.354, 12.354], [-16.704, 5.346, 14.368], [-14.951, 7.151, 15.437], [-12.72, 8.6, 14.441], [-19.611, 2.466, 14.379], [-16.436, 2.351, 14.315], [-13.032, 5.388, 14.399], [-9.964, 5.738, 14.372], [-16.319, -0.679, 14.36], [-13.302, 2.327, 14.332], [-10.36, 2.422, 14.409], [-14.815, 10.152, 15.437], [-19.782, 5.569, 14.341], [-19.335, 4.59, 17.341], [-16.333, 5.606, 17.571], [-13.138, 6.705, 17.549], [-10.294, 7.778, 17.328], [-17.144, 2.536, 17.414], [-14.134, 3.619, 17.134], [-11.051, 4.507, 17.128], [-8.025, 5.83, 17.466], [-14.896, 0.486, 17.052], [-18.48, 7.679, 17.125], [-15.549, 8.742, 17.738], [-12.449, 9.95, 17.334], [-18.156, 5.983, 20.007], [-15.138, 7.037, 20.007], [-12.119, 8.091, 20.007], [-18.98, 2.82, 20.007], [-15.961, 3.874, 20.007], [-12.942, 4.928, 20.007], [-9.924, 5.983, 20.007], [-16.784, 0.711, 20.007], [-13.766, 1.766, 20.007], [-10.747, 2.82, 20.007], [-14.314, 10.2, 20.007], [-21.175, 4.928, 20.007], [-19.437, 4.577, 22.57], [-16.418, 5.631, 22.57], [-13.4, 6.686, 22.57], [-10.381, 7.74, 22.57], [-17.242, 2.468, 22.57], [-14.223, 3.523, 22.57], [-11.204, 4.577, 22.57], [-8.186, 5.631, 22.57], [-15.046, 0.36, 22.57], [-18.614, 7.74, 22.57], [-15.595, 8.794, 22.57], [-12.576, 9.849, 22.57]]}, "work_of_adhesion_is_capped": "The calculated work to part is larger than the metal's own work of cohesion, so the work of adhesion is the latter. The work to part is the interface's, and a margin of under about 0.1 J/m² doesn't settle which would break first.", "notes_on_the_results": {"warnings": ["The first layer's atoms have moved sideways against one another by 1.0 Å in rms, so that layer has turned or rearranged under the rest of the film, and the results are for that structure. In PET-MAD this placing takes 2.46 J/m² to part, against a median of 2.45 for all 16."]}, "run_times": ["search of a film's placings with PET-MAD (128 atoms): 129 s on 16 vCPUs (AMD EPYC).", "r²SCAN+rVV10 relaxation of a slab, 6 runs (48 to 128 atoms): 47 to 779 s each on 16 vCPUs (Intel Xeon)."]}